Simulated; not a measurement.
{"formula": "NaMgNiAtO6", "space_group": "P312", "property": "orbital make-up of the electronic states", "method": {"name": "r²SCAN+U (U = 2.4 eV on Ni), with Löwdin's projections of the states", "program": "our DFT code", "known_error": "In our tests on eleven compounds of Cr to Ni, VASP's U, which acts on other orbitals than our DFT code's, gave the d states 1 to 9 points more of the valence edge, in one made the lowest empty state another band's, and moved the d states' centre up by up to 0.4 eV and the anion's p down by up to 0.6 in the five where those were compared, while another choice of orbitals often changes a share by 10 to 60% of itself."}, "notes": ["Our DFT code projects the states on free atoms' orbitals, made orthogonal by Löwdin's method, and our own script averages over energy, so counts and shares are approximate.", "A shell's centre is the mean energy of the middle 80% of its filled states, over all its element's atoms, and its marks are the means around their 10% and 90% points. Its count includes its share of the bonds, so a formally empty shell has one too.", "What a shell has below the lowest energy that is counted, as in the 2s bands of N, O and F, is left out, so its count can be short.", "Energies are from the valence-band top, and states are counted down to −12 eV. A shell may have gaps between its marks, so its centre is a mean and needn't be a level. Weight in a distant band can pull a mark far out, and the centre too.", "The U lowers the filled states of the shell that it acts on and raises the empty ones, so these figures depend on its size.", "The shares of the highest filled and the lowest empty state are means over any states that are degenerate with them. Those within 0.3 eV can differ, since a flatter band nearby can outweigh that state.", "The rest of the states lies in shells that aren't named, such as most elements' outer s, or in no orbital, as between the atoms. Most metals' empty p shells aren't projected on, so their neighbours' counts and shares take in part of that weight.", "These states are calculated without spin–orbit coupling, which would split At 6p.", "The remaining notes are on the crystal's structure and ground state.", "Nearly all the compounds of At from which the hull is built are copies of like elements' compounds, so a missing competing phase is likelier than usual.", "Spin–orbit coupling, left out unless a result names it, is strong in At. In our r²SCAN tests it raised four astatides' formation energies by 0.2 eV per At atom, lowered KAtF₄'s by as much, and narrowed the astatides' gaps by up to 0.9 eV.", "In our tests on oxides of divalent Mn or Ni, the gap in r²SCAN with a U was mostly too narrow, by up to 1.8 eV.", "r²SCAN+U can choose the wrong magnetic order, or give one to a crystal that really has none."], "structure": {"cell": {"a": 5.286, "c": 5.807}, "sites": [["Na", "1a", 0, 0, 0], ["Mg", "1b", 0, 0, 0.5], ["Ni", "1d", "1/3", "2/3", 0.5], ["At", "1f", "2/3", "1/3", 0.5], ["O", "6l", 0.3429, 0.0115, 0.6828]], "relaxed_in": "r²SCAN+U (U = 2.4 eV on Ni)", "starting_structure": "a guess, made by putting other elements into another crystal's structure, with its cell estimated from like compounds, by learned potentials and a fit to DFT's volumes"}, "values": {"filled_shells": {"Ni 3d": {"electrons_per_atom": 8.2, "centre_eV": -2.38, "lower_mark_eV": -4.7, "upper_mark_eV": -0.6}, "At 6p": {"electrons_per_atom": 1.6, "centre_eV": -5.72, "lower_mark_eV": -6.0, "upper_mark_eV": -4.3}, "O 2p": {"electrons_per_atom": 5.0, "centre_eV": -2.37, "lower_mark_eV": -5.2, "upper_mark_eV": -0.7}}, "shares_within_0.3_eV_of_the_valence_band_top_percent": {"O 2p": 74, "Ni 3d": 23, "At 6p": 1, "the rest": 2}, "shares_within_0.3_eV_of_the_conduction_band_bottom_percent": {"O 2p": 66, "Ni 3d": 2, "the rest": 31}, "shares_of_the_highest_filled_state_percent": {"O 2p": 74, "Ni 3d": 24, "the rest": 2}, "shares_of_the_lowest_empty_state_percent": {"O 2p": 61, "Ni 3d": 3, "the rest": 37}}, "ground_state": {"method": "r²SCAN+U", "program": "our DFT code", "energy_above_hull_meV_per_atom": 108, "magnetic_order": "antiferromagnetic"}, "run_times": {"this_property": ["Our DFT code, r²SCAN+U single point with density of states (20 atoms, 6×6×6 k-mesh, 12×12×12 k-mesh for the density of states, spin-polarised): 5.4 min on 16 vCPUs (Intel Xeon)."]}}